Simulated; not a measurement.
{"formula": "Sr5Nb4O15", "space_group": "P-3c1", "property": "Seebeck coefficient against doping and temperature", "of": {"carriers": "holes"}, "method": {"name": "Boltzmann equation at a constant relaxation time, on HSE06's bands with spin–orbit coupling, as our own script fitted them to its levels and r²SCAN's", "program": "The DFT code and BoltzTraP2 26.3.1", "known_error": "In our only tests with gaps over 1 eV in r²SCAN, on three oxides and TiCoSb, whose gaps reach 2.2 eV, it fell short of all 14 measured coefficients, typically by a third. Our checks add no k-points between the lines that a note describes, so a value can occasionally be off by several times what they show, above all where many bands cross near an edge, as in a supercell."}, "notes": ["Each mass is that of one parabolic band with as many holes and the same conductivity or Seebeck coefficient.", "The values without an axis are for grains of all orientations side by side.", "While one sign of carrier conducts, the coefficient depends on how the relaxation time changes with energy, and not on its length. The second set of values has scattering in proportion to the density of states, which in doped crystals missed measurements by more, nearly always falling short, and sometimes had the wrong sign.", "Doping only moves the Fermi level in the static crystal's bands, which is crude at 10²¹ per cm³. Phonon drag and polarons are left out, and whether the crystal can be so doped or so heated isn't calculated.", "The remaining notes are on the crystal's structure and ground state.", "In a wide-gap oxide of Ti, V, Nb, Ta, Mo or W, the gap in r²SCAN is typically 0 to 15% below the measured edge of absorption, by our tests."], "caution": "Some of these results are doubtful; see the notes after them.", "structure": {"cell": {"a": 5.671, "c": 22.955}, "sites": [["Sr", "2a", 0, 0, 0.25], ["Sr", "4d", "1/3", "2/3", 0.0297], ["Sr", "4d", "1/3", "2/3", 0.3584], ["Nb", "4c", 0, 0, 0.0906], ["Nb", "4d", "1/3", "2/3", 0.1972], ["O", "6f", 0.4571, 0, 0.25], ["O", "12g", 0.1025, 0.3322, 0.4444], ["O", "12g", 0.12, 0.3321, 0.6539]], "relaxed_in": "r²SCAN", "starting_structure": "a measured one from the Crystallography Open Database"}, "values": {"net_doping_per_cm3": [1e+18, 1e+19, 1e+20, 1e+21], "seebeck_coefficient_microvolt_per_K": {"300 K": [780, 581, 383, 183], "600 K": [821, 623, 424, 224], "900 K": [848, 650, 451, 252]}, "seebeck_coefficient_with_scattering_by_density_of_states_microvolt_per_K": {"300 K": [783, 584, 387, 198], "600 K": [829, 630, 432, 231], "900 K": [846, 648, 449, 248]}, "seebeck_coefficient_by_axis_microvolt_per_K": {"a": {"300 K": [783, 585, 386, 186], "600 K": [822, 624, 425, 224], "900 K": [846, 648, 449, 250]}, "c": {"300 K": [null, null, null, null], "600 K": [null, null, null, null], "900 K": [null, null, null, null]}}, "conductivity_over_relaxation_time_1e18_per_ohm_m_s": {"300 K": [0.0042, 0.042, 0.41, 3.9], "600 K": [0.0032, 0.032, 0.31, 3.0], "900 K": [0.0026, 0.026, 0.26, 2.5]}, "conductivity_over_relaxation_time_by_axis_1e18_per_ohm_m_s": {"a": {"300 K": [0.0058, 0.058, 0.57, 5.4], "600 K": [0.0045, 0.045, 0.44, 4.2], "900 K": [0.0036, 0.036, 0.36, 3.4]}, "c": {"300 K": [null, null, null, null], "600 K": [null, null, null, null], "900 K": [null, null, null, null]}}, "fermi_level_below_the_valence_band_top_eV": {"300 K": [-0.18, -0.12, -0.06, 0.0], "600 K": [-0.41, -0.29, -0.17, -0.04], "900 K": [-0.65, -0.47, -0.29, -0.1]}, "conductivity_mass_in_electron_masses": {"300 K": [6.8, 6.8, 6.8, 7.3], "600 K": [8.9, 8.9, 9.0, 9.4], "900 K": [11, 11, 11, 12]}, "seebeck_mass_in_electron_masses": {"300 K": [9.2, 9.2, 9.1, 8.2], "600 K": [6.3, 6.3, 6.3, 5.9], "900 K": [5.2, 5.2, 5.2, 5.0]}, "highest_power_factor_over_relaxation_time_1e10_W_per_m_K2_s": {"300 K": 13, "600 K": 15, "900 K": 16}, "doping_at_that_power_factor_per_cm3": {"300 K": 9e+20, "600 K": 1e+21, "900 K": 1e+21}, "seebeck_coefficient_at_that_power_factor_microvolt_per_K": {"300 K": 189, "600 K": 224, "900 K": 252}, "gap_of_these_bands_eV": 4.38}, "ground_state": {"method": "r²SCAN", "program": "dft", "energy_above_hull_meV_per_atom": 0, "magnetic_order": "none"}, "notes_on_the_results": {"notes": ["The holes are so heavy that they may hop rather than move in bands, which the calculation assumes.", "The bands are r²SCAN's, corrected by a fit to HSE06's own levels at 23 k-points. Near the edges the fit misses a point that is left out of it by about 3 meV, on average.", "The bands have a gap of 4.38 eV, against a gap of 3.41 eV in r²SCAN with spin–orbit coupling.", "The sums count the calculated bands' states within 1.2 eV of the band edges, with BoltzTraP2's limit on the Fermi function's argument (fd._FD_XMAX) set to 60. For the second set, our script finds the mean squared velocity at each energy in bins of 0.005 meV, on up to eight randomly shifted k-meshes.", "BoltzTraP2 interpolated the bands from 180 k-points that symmetry leaves distinct, and misses further points near the edges by about 2 meV. The crystal's lattice planes lie up to 23.0 Å apart, so each k-point near a band edge was put on a line of 16 across the zone, at right angles to those planes. As a check, the sums were repeated with lines of half as many, and with a Fourier series that is smoother from one line to the next, each time with other random shifts. That changes the given tables of Seebeck coefficients and conductivities by 5% or less, with a coefficient's size taken as at least 86 μV/K and at most 500. Any that it changes by over 5%, or doesn't give, is null, as is an axis's coefficient wherever its conductivity is. So is any mass or power factor that rests on one, or itself changes by over 10%, or whose best doping isn't settled.", "The highest power factor is sought among the dopings of 10¹⁷ to 10²¹ per cm³ that give the coefficient the carriers' own sign, and leave the Fermi level within 0.5 eV of the gap. At 600 and 900 K it is still rising at one of those limits."]}, "run_times": {"this_property": ["r²SCAN+SOC single point with band energies, 4 runs (48 atoms, 16 k-points): from 23 s (bands at 3 k-points) to 1.9 min (bands at 37 k-points) on 16 vCPUs (AMD EPYC), summing to 3.8 min.", "Gaussian-process model of a hybrid's correction to the bands, 3 runs: 2 s each on 4 vCPUs (AMD EPYC), summing to 6 s.", "HSE06+SOC single point with band energies, 4 runs (48 atoms, 9 k-points, light settings): from 6.9 min (bands at 2 k-points) to 17 min (bands at 6 k-points) on 8 vCPUs (AMD EPYC), summing to 53 min.", "r²SCAN+SOC single point with band energies, 4 runs (48 atoms, 16 k-points): from 2.7 min to 3.4 min (both of those: bands at 37 k-points) on 16 vCPUs (Intel Xeon), summing to 12 min.", "BoltzTraP2, band interpolation and Boltzmann transport, 3 runs (48 atoms, 44 bands): from 23 s (92 irreducible k-points) to 78 s (180 irreducible k-points) on 4 vCPUs (AMD EPYC), summing to 2.8 min.", "Together these used 12 vCPU-hours."]}}